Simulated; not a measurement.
{"molecule": "WF5(NiPr2)", "what": "How (diisopropylamido)pentafluorotungsten ionises, takes up an electron and breaks into ions, in the gas", "formula": "C6H14F5NW", "ligands": {"NiPr2": "diisopropylamido"}, "about": "Each species is calculated as one molecule in vacuum, in its lowest form found. Molecules are chosen to fill series, and some have never been made.", "series": ["The ions of WF5X, in the gas", "Ions by the loss of F from WF5X, in the gas", "Ions by the loss of X from WF5X, in the gas"], "method": {"program": "PySCF 2.15.1, with density fitting. Our own code converges most of its orbitals, by direct minimisation, moves the atoms, and does some of its sums in a faster order.", "structures": "Relaxed in ωB97X-D3(BJ) and def2-TZVP (def2-SVP on C and H past 12 atoms), with core potentials beyond Kr, and with diffuse s and p functions for an anion. Differences of its forces gave the harmonic vibrations. Hirshfeld's charges and spins rest on spherical, spin-restricted Hartree–Fock atoms in their ground configurations, with fractional fillings.", "search": "A neutral's shapes, conformers and spins were searched with the learned potential OrbMol-v2, and then with DFT. Each ion was relaxed in its likely spins, first in def2-SVP, from the neutral's structure, from forms that the potential proposed and, with up to 8 atoms, from stretched and bent ones. NiPr2⁺ also started with a hydrogen moved on to the radical's N, O or S. An ion is given in the lowest form that any start reached, even if its bonds changed. Other isomers weren't searched for, and may lie lower.", "energies": "Differences of single points on those structures, with all electrons and scalar relativity (X2C), in x2c-TZVPPall with diffuse s, p and d functions (on H, x2c-TZVPall with a diffuse s). Each electronic state is the lowest found in ωB97X-D3(BJ), and the other methods start from it. Open shells are unrestricted, and so is a singlet where that was found to lower it. The main method is ωB97M-V, whose VV10 term is added after convergence, and B2GP-PLYP is a double hybrid. Each species has the spin that is lowest in ωB97M-V, unless all three other functionals put another lower. PBE0, and r²SCAN more so, tend to spread a hole or an extra electron too widely, which makes such ions too stable. An anion counts only if it holds its electron, in ωB97M-V and at its own structure, since the energy of one that doesn't depends on the basis.", "shared_terms": "Every method's value includes the same spin–orbit shift, from two-component X2C with Boettger's screening, in a split-valence basis, with 30% exact and 70% non-collinear Slater exchange, whose spin part is scaled where a transition metal's spin would otherwise change. In tests that scaling itself lowered a state by up to 0.14 eV (2% of an ionisation energy), and which states had it isn't recorded. The shift can also miss much of a degenerate level's lowering, which matters most in small radicals of heavy metals. Adiabatic values and thresholds are for 0 K, with the same unscaled zero-point energies. Vertical ones have none. An affinity is positive where the anion lies below the neutral.", "neutrals_whose_search_was_refined_in_PBE0-D3(BJ)_in_dft": ["WF5(NiPr2)", "WF5", "NiPr2"]}, "checks_against_measurements": ["On 24 measured vertical ionisation energies of transition metals' compounds (d⁰ and d¹⁰ halides and oxides, metallocenes and two carbonyls), ωB97M-V is off by a mean of 0.22 eV (2.3%), which passes the limit of 5% that was set beforehand, as do its trends. It had no case like this one, so this counts as unchecked.", "On 23 measured adiabatic ionisation energies of transition metals' compounds (small oxides, carbonyls, Cp compounds and three monofluorides), ωB97M-V is off by a mean of 0.22 eV (2.9%), which passes the limit of 5% that was set beforehand, as do its trends. It had no case like this one, so this counts as unchecked.", "On 36 measured adiabatic electron affinities of transition metals' compounds (mostly oxides and carbonyls, with only two halides), ωB97M-V is off by a mean of 0.20 eV (9.8%), which passes the limit of 12% that was set beforehand, as do its trends. It had no case like this one, so this counts as unchecked.", "On 14 measured vertical detachment energies (two thirds of them of metal halides' closed-shell anions), ωB97M-V is off by a mean of 0.13 eV (2.7%), but that is too few to judge. It gave no value for 1 more. Its mean signed error is -2.0%, and its largest is 0.22 eV. Its differences between related molecules are 17% off, and 5 of the 5 that are clearly not zero have the right sign. The other methods' mean errors are PBE0-D3(BJ) 11.1% on 14, r²SCAN-D4 15.0% on 14, B2GP-PLYP-D3(BJ) 5.4% on 14, CCSD(T) 1.2% on 14.", "On 16 measured thresholds of dissociative ionisation (of halomethanes, three hydrides and three carbonyls), ωB97M-V is off by a mean of 0.25 eV (2.1%), which passes the limit of 3% that was set beforehand, as do its trends. It had no case like this one, so this counts as unchecked.", "Vertical affinities and the other thresholds have no check of their own."], "check_of_the_search": "120 of these molecules, of up to 25 atoms, were drawn at random and calculated again from other starts, with twice the search. Of 63 main-group ones, 59 kept their ionisation energies and adiabatic affinity within 0.05 eV (about 0.5% of an ionisation energy), and in 1 a value changed by over 0.2 eV or only one search found the ion. Of 57 with a transition metal, 54 kept their ionisation energies and adiabatic affinity within 0.05 eV (about 0.5% of an ionisation energy), and in none a value changed by over 0.2 eV or only one search found the ion.", "check_in_a_second_code": "Psi4 1.11 repeated ωB97M-V's single points for 56 small molecules drawn at random, from its own first guess and with no search for the electronic state. Of 99 adiabatic ionisation energies and affinities, 88 agree within 0.02 eV (about 0.2% of an ionisation energy, or 1% of an affinity), and 9 differ by over 0.1 eV. In 8 of those Psi4's total energies are the higher, as they would be if it stopped in a higher state. The median difference is 0.3 meV. ", "ionisation": {"vertical_ionisation_energy": {"eV": {"ωB97M-V": 9.76, "PBE0-D3(BJ)": 9.59, "r²SCAN-D4": 9.38, "B2GP-PLYP-D3(BJ)": 9.87}, "agreement": "They agree on its sign, and span 0.49 eV (5% of ωB97M-V's).", "of_which_eV": {"spin–orbit": 0.0}}, "adiabatic_ionisation_energy": {"eV": {"ωB97M-V": 8.87, "PBE0-D3(BJ)": 8.76, "r²SCAN-D4": 8.63, "B2GP-PLYP-D3(BJ)": 9.02}, "agreement": "They agree on its sign, and span 0.39 eV (4% of ωB97M-V's).", "of_which_eV": {"zero-point": -0.01, "spin–orbit": 0.0}}, "the_ion's_relaxation_from_the_neutral's_structure_in_ωB97M-V_eV": -0.87, "the_orbital_that_is_emptied_in_ωB97M-V": {"percent_on": {"N 2p": 52, "C 2p": 16, "W 5d": 14, "F 2p": 12}, "rms_radius_Å": 1.8, "without_that_electron_it_is_a": "doublet"}}, "attachment": {"vertical_electron_affinity": {"eV": {"ωB97M-V": 2.28, "PBE0-D3(BJ)": 2.07, "r²SCAN-D4": 1.77, "B2GP-PLYP-D3(BJ)": 1.97}, "agreement": "They agree on its sign, and span 0.51 eV (22% of ωB97M-V's).", "of_which_eV": {"spin–orbit": 0.07}}, "adiabatic_electron_affinity": {"eV": {"ωB97M-V": 2.7, "PBE0-D3(BJ)": 2.46, "r²SCAN-D4": 2.21, "B2GP-PLYP-D3(BJ)": 2.41}, "agreement": "They agree on its sign, and span 0.49 eV (18% of ωB97M-V's).", "of_which_eV": {"zero-point": 0.07, "spin–orbit": 0.05}}, "anion's_vertical_detachment_energy": {"eV": {"ωB97M-V": 3.15, "PBE0-D3(BJ)": 2.89, "r²SCAN-D4": 2.54, "B2GP-PLYP-D3(BJ)": 2.75}, "agreement": "They agree on its sign, and span 0.61 eV (19% of ωB97M-V's).", "of_which_eV": {"spin–orbit": 0.07}}, "the_ion's_relaxation_from_the_neutral's_structure_in_ωB97M-V_eV": -0.37, "the_extra_electron's_orbital_in_the_relaxed_anion_in_ωB97M-V": {"percent_on": {"W 5d": 70, "F 2p": 21, "beyond the free atoms' filled and partly filled shells": 5}, "rms_radius_Å": 1.4, "without_that_electron_it_is_a": "singlet"}}, "breaking": {"a_threshold_is": "The least energy that an electron has to bring, for two parts at rest in their lowest forms. An ion can appear later than that, since no barrier or rate of breaking is calculated, and attachment happens only at the molecule's resonances, which aren't calculated either. A negative threshold means that the step gives out energy. To break a bond into neutrals or an ion pair, an electron usually has to excite the molecule first, which can take several eV more than the energy given. Only the breaks that are listed were calculated, and another, such as one within a ligand or the loss of H2 or HX, may need less.", "breaks": [{"parts": [{"species": "WF4(NiPr2)", "name": "(diisopropylamido)tetrafluorotungsten", "spins": {"WF4(NiPr2)": "doublet", "WF4(NiPr2)⁺": "singlet", "WF4(NiPr2)⁻": "triplet"}, "in_ωB97M-V_eV": {"adiabatic ionisation energy": 7.43, "adiabatic electron affinity": 1.55}}, {"species": "F", "name": "fluorine atom", "spins": {"F": "doublet", "F⁺": "triplet", "F⁻": "singlet"}, "in_ωB97M-V_eV": {"adiabatic ionisation energy": 17.43, "adiabatic electron affinity": 3.34}}], "thresholds": [{"bond dissociation energy at 0 K": "WF5(NiPr2) → WF4(NiPr2) + F", "eV": {"ωB97M-V": 4.32, "PBE0-D3(BJ)": 4.34, "r²SCAN-D4": 4.79, "B2GP-PLYP-D3(BJ)": 4.49}, "agreement": "They agree on its sign, and span 0.47 eV (11% of ωB97M-V's).", "of_which_eV": {"zero-point": -0.09, "spin–orbit": -0.05}}, {"dissociative ionisation": "e⁻ + WF5(NiPr2) → WF4(NiPr2)⁺ + F + 2 e⁻", "eV": {"ωB97M-V": 11.75, "PBE0-D3(BJ)": 11.57, "r²SCAN-D4": 11.77, "B2GP-PLYP-D3(BJ)": 11.67}, "agreement": "They agree on its sign, and span 0.20 eV (2% of ωB97M-V's).", "of_which_eV": {"zero-point": -0.08, "spin–orbit": -0.03}, "dissociation_energy_of_WF5(NiPr2)⁺_into_these_in_ωB97M-V_eV": 2.88}, {"dissociative ionisation": "e⁻ + WF5(NiPr2) → WF4(NiPr2) + F⁺ + 2 e⁻", "eV": {"ωB97M-V": 21.75, "PBE0-D3(BJ)": 21.77, "r²SCAN-D4": 22.31, "B2GP-PLYP-D3(BJ)": 21.86}, "agreement": "They agree on its sign, and span 0.56 eV (3% of ωB97M-V's).", "of_which_eV": {"zero-point": -0.09, "spin–orbit": -0.05}, "dissociation_energy_of_WF5(NiPr2)⁺_into_these_in_ωB97M-V_eV": 12.88}, {"dissociative attachment": "e⁻ + WF5(NiPr2) → WF4(NiPr2)⁻ + F", "eV": {"ωB97M-V": 2.77, "PBE0-D3(BJ)": 2.98, "r²SCAN-D4": 3.62, "B2GP-PLYP-D3(BJ)": 3.14}, "agreement": "They agree on its sign, and span 0.85 eV (31% of ωB97M-V's).", "of_which_eV": {"zero-point": -0.17, "spin–orbit": -0.04}, "dissociation_energy_of_WF5(NiPr2)⁻_into_these_in_ωB97M-V_eV": 5.47}, {"dissociative attachment": "e⁻ + WF5(NiPr2) → WF4(NiPr2) + F⁻", "eV": {"ωB97M-V": 0.99, "PBE0-D3(BJ)": 1.12, "r²SCAN-D4": 1.5, "B2GP-PLYP-D3(BJ)": 1.14}, "agreement": "They agree on its sign, and span 0.51 eV (52% of ωB97M-V's).", "of_which_eV": {"zero-point": -0.09, "spin–orbit": -0.04}, "dissociation_energy_of_WF5(NiPr2)⁻_into_these_in_ωB97M-V_eV": 3.69}, {"ion pair": "e⁻ + WF5(NiPr2) → WF4(NiPr2)⁺ + F⁻ + e⁻", "eV": {"ωB97M-V": 8.42, "PBE0-D3(BJ)": 8.35, "r²SCAN-D4": 8.48, "B2GP-PLYP-D3(BJ)": 8.31}, "agreement": "They agree on its sign, and span 0.17 eV (2% of ωB97M-V's).", "of_which_eV": {"zero-point": -0.08, "spin–orbit": -0.03}}]}, {"parts": [{"species": "WF5", "name": "tungsten pentafluoride", "spins": {"WF5": "doublet", "WF5⁺": "singlet", "WF5⁻": "triplet"}, "in_ωB97M-V_eV": {"adiabatic ionisation energy": 9.18, "adiabatic electron affinity": 2.35}}, {"species": "NiPr2", "name": "diisopropylaminyl radical", "spins": {"NiPr2": "doublet", "NiPr2⁺": "singlet", "NiPr2⁻": "singlet"}, "in_ωB97M-V_eV": {"adiabatic ionisation energy, to NiPr2⁺ (rearranged)": 4.59, "adiabatic electron affinity": 0.74}, "notes": ["NiPr2⁺ has 1 stretched or broken C–H bond (1.97 Å) and 1 new N–H contact at a bonding distance (1.02 Å).", "In the search's def2-SVP, the lowest form with the neutral's bonds is a triplet 3.8 eV higher, which may not be a minimum."]}], "thresholds": [{"bond dissociation energy at 0 K": "WF5(NiPr2) → WF5 + NiPr2", "eV": {"ωB97M-V": 2.9, "PBE0-D3(BJ)": 2.97, "r²SCAN-D4": 3.17, "B2GP-PLYP-D3(BJ)": 3.33}, "agreement": "They agree on its sign, and span 0.43 eV (15% of ωB97M-V's).", "of_which_eV": {"zero-point": -0.17, "spin–orbit": -0.1}}, {"dissociative ionisation": "e⁻ + WF5(NiPr2) → WF5⁺ + NiPr2 + 2 e⁻", "eV": {"ωB97M-V": 12.08, "PBE0-D3(BJ)": 11.97, "r²SCAN-D4": 11.87, "B2GP-PLYP-D3(BJ)": 12.33}, "agreement": "They agree on its sign, and span 0.46 eV (4% of ωB97M-V's).", "of_which_eV": {"zero-point": -0.12, "spin–orbit": -0.03}, "dissociation_energy_of_WF5(NiPr2)⁺_into_these_in_ωB97M-V_eV": 3.21}, {"dissociative ionisation": "e⁻ + WF5(NiPr2) → WF5 + NiPr2⁺ (rearranged) + 2 e⁻", "eV": {"ωB97M-V": 7.5, "PBE0-D3(BJ)": 7.61, "r²SCAN-D4": 7.91, "B2GP-PLYP-D3(BJ)": 7.92}, "agreement": "They agree on its sign, and span 0.42 eV (6% of ωB97M-V's).", "of_which_eV": {"zero-point": -0.09, "spin–orbit": -0.1}, "dissociation_energy_of_WF5(NiPr2)⁺_into_these_in_ωB97M-V_eV": -1.38}, {"dissociative attachment": "e⁻ + WF5(NiPr2) → WF5⁻ + NiPr2", "eV": {"ωB97M-V": 0.56, "PBE0-D3(BJ)": 0.72, "r²SCAN-D4": 1.04, "B2GP-PLYP-D3(BJ)": 1.06}, "agreement": "They agree on its sign, and span 0.50 eV (89% of ωB97M-V's).", "of_which_eV": {"zero-point": -0.2, "spin–orbit": -0.05}, "dissociation_energy_of_WF5(NiPr2)⁻_into_these_in_ωB97M-V_eV": 3.26}, {"dissociative attachment": "e⁻ + WF5(NiPr2) → WF5 + NiPr2⁻", "eV": {"ωB97M-V": 2.17, "PBE0-D3(BJ)": 2.33, "r²SCAN-D4": 2.51, "B2GP-PLYP-D3(BJ)": 2.6}, "agreement": "They agree on its sign, and span 0.43 eV (20% of ωB97M-V's).", "of_which_eV": {"zero-point": -0.27, "spin–orbit": -0.1}, "dissociation_energy_of_WF5(NiPr2)⁻_into_these_in_ωB97M-V_eV": 4.87}, {"ion pair": "e⁻ + WF5(NiPr2) → WF5⁻ + NiPr2⁺ (rearranged) + e⁻", "eV": {"ωB97M-V": 5.15, "PBE0-D3(BJ)": 5.37, "r²SCAN-D4": 5.79, "B2GP-PLYP-D3(BJ)": 5.65}, "agreement": "They agree on its sign, and span 0.64 eV (12% of ωB97M-V's).", "of_which_eV": {"zero-point": -0.12, "spin–orbit": -0.05}}]}], "notes": ["In ωB97M-V the lowest dissociative ionisation here is e⁻ + WF5(NiPr2) → WF5 + NiPr2⁺ (rearranged) + 2 e⁻, at 7.50 eV. It's the lowest in the other methods too.", "Of the thresholds given, the lowest whose ion keeps its own bonds is e⁻ + WF5(NiPr2) → WF4(NiPr2)⁺ + F + 2 e⁻, at 11.75 eV.", "In ωB97M-V the form found of WF5(NiPr2)⁺ lies 1.38 eV above WF5 and NiPr2⁺ (rearranged), so it's at best metastable, and a loose complex of those would be lower.", "In ωB97M-V the lowest dissociative attachment here is e⁻ + WF5(NiPr2) → WF5⁻ + NiPr2, at 0.56 eV. It's the lowest in the other methods too."]}, "structures": [{"species": "WF5(NiPr2)", "spin": "singlet", "in_ωB97X-D3(BJ)": {"parts": [{"part": "W", "count": 1, "Hirshfeld_charge_e": 0.88}, {"part": "F", "count": 1, "distances_Å": {"W–F": 1.884}, "Hirshfeld_charge_e": -0.23}, {"part": "F", "count": 2, "distances_Å": {"W–F": 1.854}, "Hirshfeld_charge_e": -0.17}, {"part": "F", "count": 2, "distances_Å": {"W–F": 1.86}, "Hirshfeld_charge_e": -0.19}, {"part": "NiPr2", "count": 1, "distances_Å": {"W–N": 1.91}, "Hirshfeld_charge_e": 0.1}], "angles_degrees": {"F–W–F": [86, 87, 88, 89, 90, 95, 173, 176], "F–W–N": [90, 92, 93, 95, 176]}, "zero_point_energy_eV": 5.712, "atoms_Å": "W 0.000 0.000 0.000; F -1.069 1.478 0.470; F -1.545 -1.021 0.081; F 0.220 -0.295 1.823; F -0.261 0.529 -1.768; F 1.514 1.075 0.038; C 2.031 -2.102 -2.756; C 2.140 -1.300 -1.461; C 3.456 -1.515 -0.715; N 0.987 -1.544 -0.540; C 0.774 -2.973 -0.183; C 0.596 -3.167 1.321; C -0.377 -3.591 -0.981; H 2.120 -3.187 -2.590; H 2.849 -1.801 -3.428; H 1.079 -1.895 -3.266; H 2.095 -0.241 -1.746; H 3.497 -0.883 0.184; H 4.299 -1.241 -1.367; H 3.593 -2.565 -0.414; H 1.701 -3.491 -0.470; H -0.357 -2.752 1.678; H 1.411 -2.691 1.885; H 0.601 -4.245 1.544; H -0.248 -3.442 -2.061; H -1.343 -3.163 -0.684; H -0.407 -4.674 -0.786"}}, {"species": "WF5(NiPr2)⁺", "spin": "doublet", "⟨S²⟩_in_ωB97M-V": 0.75, "starts_relaxed": {"by the learned potential": 28, "by DFT": 3}, "in_ωB97X-D3(BJ)": {"parts": [{"part": "W", "count": 1, "Hirshfeld_charge_e": 1.04, "Hirshfeld_spin": 0.03}, {"part": "F", "count": 4, "distances_Å": {"W–F": 1.819}, "Hirshfeld_charge_e": -0.11, "Hirshfeld_spin": 0.02}, {"part": "F", "count": 1, "distances_Å": {"W–F": 1.809}, "Hirshfeld_charge_e": -0.1, "Hirshfeld_spin": 0.0}, {"part": "NiPr2", "count": 1, "distances_Å": {"W–N": 2.153}, "Hirshfeld_charge_e": 0.52, "Hirshfeld_spin": 0.92}], "angles_degrees": {"F–W–F": [88, 90, 91, 93, 94, 96, 169, 173], "F–W–N": [82, 86, 87, 176]}, "zero_point_energy_eV": 5.698, "atoms_Å": "W 0.000 0.000 0.000; F 0.970 -0.779 -1.327; F -1.503 -0.189 -1.007; F 1.567 0.350 0.862; F -0.307 -1.515 0.941; F -0.889 1.072 1.178; C 2.498 2.914 -0.908; C 1.078 2.909 -0.304; C 0.418 4.290 -0.322; N 0.313 1.872 -1.016; C -0.153 2.212 -2.365; C 0.145 1.115 -3.390; C -1.653 2.573 -2.315; H 2.959 1.917 -0.876; H 3.117 3.596 -0.306; H 2.493 3.277 -1.946; H 1.156 2.587 0.742; H 1.043 4.958 0.289; H 0.353 4.727 -1.327; H -0.583 4.261 0.131; H 0.398 3.116 -2.657; H 1.208 0.837 -3.389; H -0.466 0.215 -3.241; H -0.098 1.517 -4.384; H -1.865 3.349 -1.568; H -2.280 1.696 -2.113; H -1.926 2.968 -3.305"}}, {"species": "WF5(NiPr2)⁻", "spin": "doublet", "⟨S²⟩_in_ωB97M-V": 0.75, "starts_relaxed": {"by the learned potential": 28, "by DFT": 3}, "in_ωB97X-D3(BJ)": {"parts": [{"part": "W", "count": 1, "Hirshfeld_charge_e": 0.68, "Hirshfeld_spin": 0.79}, {"part": "F", "count": 1, "distances_Å": {"W–F": 1.96}, "Hirshfeld_charge_e": -0.34, "Hirshfeld_spin": 0.05}, {"part": "F", "count": 2, "distances_Å": {"W–F": 1.923}, "Hirshfeld_charge_e": -0.25, "Hirshfeld_spin": 0.05}, {"part": "F", "count": 2, "distances_Å": {"W–F": 1.898}, "Hirshfeld_charge_e": -0.25, "Hirshfeld_spin": 0.02}, {"part": "NiPr2", "count": 1, "distances_Å": {"W–N": 1.967}, "Hirshfeld_charge_e": -0.3, "Hirshfeld_spin": 0.03}], "angles_degrees": {"F–W–F": [86, 87, 88, 89, 90, 91, 92, 174, 176], "F–W–N": [91, 92, 95, 177]}, "zero_point_energy_eV": 5.64, "atoms_Å": "W 0.000 0.000 0.000; F -1.074 1.564 0.493; F -1.605 -1.050 0.136; F 0.363 -0.238 1.848; F -0.428 0.424 -1.807; F 1.563 1.123 -0.052; C 2.101 -2.095 -2.812; C 2.188 -1.318 -1.493; C 3.525 -1.541 -0.775; N 1.051 -1.555 -0.591; C 0.826 -2.968 -0.249; C 0.616 -3.168 1.254; C -0.333 -3.582 -1.048; H 2.182 -3.185 -2.664; H 2.923 -1.790 -3.482; H 1.147 -1.879 -3.317; H 2.148 -0.253 -1.758; H 3.568 -0.906 0.122; H 4.371 -1.277 -1.433; H 3.656 -2.592 -0.467; H 1.741 -3.526 -0.515; H -0.317 -2.693 1.590; H 1.442 -2.719 1.826; H 0.563 -4.246 1.488; H -0.167 -3.487 -2.130; H -1.272 -3.068 -0.800; H -0.440 -4.655 -0.807"}}], "run_times": ["ωB97X-D3(BJ) relaxations of a neutral species, with its vibrations, and its single points in four functionals and with spin–orbit coupling, and its ions at that structure, its Hartree–Fock orbitals and its dipole in small fields, in PySCF, 2 runs (26 to 27 atoms): 3,377 to 4,308 s each on 16 vCPUs (AMD EPYC).", "search over the ions' shapes, conformers and spins, with the learned potential OrbMol-v2, 4 runs (6 to 27 atoms): 31 to 314 s each on 4 vCPUs (AMD EPYC).", "ωB97X-D3(BJ) relaxations of a cation, with its vibrations, and its single points in four functionals and with spin–orbit coupling, in PySCF, 2 runs (26 to 27 atoms): 2,098 to 4,015 s each on 16 vCPUs (AMD EPYC, Intel Xeon).", "ωB97X-D3(BJ) relaxations of an anion, with its vibrations, and its single points in four functionals and with spin–orbit coupling, in PySCF, 2 runs (26 to 27 atoms): 4,732 to 5,167 s each on 16 vCPUs (AMD EPYC).", "search over shapes, conformers and spins, with the learned potential OrbMol-v2 (26 atoms): 115 s on 4 vCPUs (AMD EPYC).", "ωB97X-D3(BJ) relaxations of a neutral species, with its vibrations, and its single points in four functionals and with spin–orbit coupling, and its ions at that structure, its Hartree–Fock orbitals and its dipole in small fields, in PySCF (1 atoms): 14 s on 4 vCPUs (AMD EPYC).", "ωB97X-D3(BJ) relaxations of a cation, with its vibrations, and its single points in four functionals and with spin–orbit coupling, in PySCF (1 atoms): 10 s on 4 vCPUs (AMD EPYC).", "ωB97X-D3(BJ) relaxations of an anion, with its vibrations, and its single points in four functionals and with spin–orbit coupling, in PySCF (1 atoms): 13 s on 4 vCPUs (AMD EPYC).", "ωB97X-D3(BJ) relaxations of a neutral species, with its vibrations, and its single points in four functionals and with spin–orbit coupling, and its ions at that structure, its Hartree–Fock orbitals and its dipole in small fields, in PySCF, 2 runs (6 to 21 atoms): 899 to 1,342 s each on 8 vCPUs (AMD EPYC).", "ωB97X-D3(BJ) relaxations of a cation, with its vibrations, and its single points in four functionals and with spin–orbit coupling, in PySCF, 2 runs (6 to 21 atoms): 441 to 975 s each on 8 vCPUs (AMD EPYC, Intel Xeon).", "ωB97X-D3(BJ) relaxations of an anion, with its vibrations, and its single points in four functionals and with spin–orbit coupling, in PySCF, 2 runs (6 to 21 atoms): 511 to 1,505 s each on 8 vCPUs (AMD EPYC)."]}